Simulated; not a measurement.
{"formula": "BaCoWO6", "space_group": "C2", "property": "magnetic ground state among collinear orders", "method": {"name": "r²SCAN+U (U = 2.3 eV on Co and 3 eV on W)", "program": "dft", "known_error": "On oxides and halides with a U in our tests, it told rightly whether a magnet has a net moment or is an antiferromagnet in 158 of 184, missed measured ordered moments by 0.3 μB on average, and gave an order to 10 of 11 that really have none. Its competing phases and elements may have used any of our builds. Put on one zero, their energies agreed within 0.13 meV per atom in nine of ten, but about one magnetic run in fifty ended in another state."}, "notes": ["The moments are spins alone, and a site's is that within a sphere whose radius is about 0.4 of its atom's shortest bond.", "A label such as O3 counts that element's sites, in the structure's order.", "The values with spin–orbit coupling rest on a further run, with no atom moved and the spins started along c. All the others leave it out.", "The crystal's structure is within 0.1 Å of space group P312.", "In our tests on oxides, the gap in r²SCAN with a U missed measured ones by 0.5 eV on average, and was about as often too wide as too narrow.", "With a U, an order of the d orbitals can distort a crystal far more than it really does."], "caution": "Some of these results are doubtful; see the notes after them.", "structure": {"cell": {"a": 5.112, "b": 8.775, "c": 5.726, "beta": 90.57}, "sites": [["Ba", "2a", 0, 0, 0], ["Co", "2b", 0, 0.6695, 0.5], ["W", "2b", 0, 0.3329, 0.5], ["O", "4c", 0.1028, 0.5031, 0.6887], ["O", "4c", 0.193, 0.8013, 0.6874], ["O", "4c", 0.2008, 0.1967, 0.6892]], "relaxed_in": "r²SCAN+U (U = 2.3 eV on Co and 3 eV on W)", "starting_structure": "a calculated one from the Alexandria database"}, "values": {"magnetic_order": "antiferromagnetic", "kind_of_order_is_decided_in_this_method": true, "net_moment_μB_per_formula_unit": 0.0, "site_moments_μB": {"Co": [1.0, -1.0], "O3": [0.04, -0.04]}, "with_spin_orbit": {"sizes_of_spin_moments_μB": {"Co": 1.0}}, "without_it_on_the_same_k_points": {"sizes_of_spin_moments_μB": {"Co": 1.0}}, "list_of_orders": [{"order": "the ground state's order (spins opposed in all of the Co–Co pairs at 5.08 Å, none at 5.11 Å and all at 5.73 Å)", "energy_meV_per_magnetic_atom": -1.1}, {"order": "spins opposed in all of the Co–Co pairs at 5.08 Å, none at 5.11 Å and none at 5.73 Å", "energy_meV_per_magnetic_atom": -0.9}, {"order": "spins opposed in none of the Co–Co pairs at 5.08 Å, none at 5.11 Å and all at 5.73 Å", "energy_meV_per_magnetic_atom": -0.1}, {"order": "parallel spins", "energy_meV_per_magnetic_atom": 0}]}, "ground_state": {"method": "r²SCAN+U", "program": "dft", "energy_above_hull_meV_per_atom": 121}, "notes_on_the_results": {"notes": ["By their coarse meshes of k-points, the list's energies can be several meV off.", "The crystal's relaxation began in space group P312 with 9 atoms in the primitive cell, and didn't keep that symmetry.", "Spins are opposed in all of the Co–Co pairs at 5.08 Å and in none at 5.11 Å.", "This is the lowest state found from 11 collinear starts. The list's distances and energies, per Co, are from rougher runs with fewer k-points, on the structure relaxed from parallel spins. With the full k-points, and relaxed only where that promised a gain, this state lies 1.1 meV per Co below parallel spins. Relaxing this order promised next to no gain, so its structure is the one to which the parallel start relaxed. The list leaves out further states, from +0.6 up.", "The electrons with a U may settle in several states, and this is the lowest that a search found in this cell. The orbitals with a U have less symmetry than the starting structure, and the atoms were free to follow. A run that starts from free atoms' orbitals, with high parallel spins, ends instead in another insulating state with moments of 3.2 μB. That lies 126 meV per atom above the lowest state that a search of the orbitals finds, with both on a starting guess that a learned potential had relaxed and DFT hadn't."]}}